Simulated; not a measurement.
{"formula": "AuCrS2", "space_group": "R3m", "property": "magnetic ground state among collinear orders", "method": {"name": "r²SCAN", "program": "our DFT code", "known_error": "On insulators without a U in our tests, it told rightly whether a magnet has a net moment or is an antiferromagnet in 124 of 135, missed measured ordered moments by 0.4 μB on average, and gave an order to 9 of 22 that really have none. Its competing phases and elements may have used any of our builds. Put on one zero, their energies agreed within 0.13 meV per atom in nine of ten, but about one magnetic run in fifty ended in another state."}, "notes": ["The moments are spins alone, and a site's is that within a sphere whose radius is about 0.4 of its atom's shortest bond.", "A label such as S1 counts that element's sites, in the structure's order.", "The values with spin–orbit coupling rest on a further run, with no atom moved and the spins started along c. All the others leave it out.", "A real form can lie above another if it is made at high pressure or temperature. DFT can also misrank two forms, as r²SCAN puts rutile above anatase, and hcp Co above bcc.", "With spin–orbit coupling a gap in r²SCAN is usually too narrow, so it needn't be nearer the real one than the gap without."], "caution": "Some of these results are doubtful; see the notes after them.", "structure": {"cell": {"a": 3.523, "c": 20.224}, "sites": [["Au", "3a", 0, 0, 0], ["Cr", "3a", 0, 0, 0.1577], ["S", "3a", 0, 0, 0.4248], ["S", "3a", 0, 0, 0.886]], "relaxed_in": "r²SCAN", "starting_structure": "a guess, made by putting other elements into another crystal's structure, and relaxing or resizing it with learned potentials"}, "values": {"magnetic_order": "antiferromagnetic", "kind_of_order_is_decided_in_this_method": true, "net_moment_μB_per_formula_unit": 0.0, "site_moments_μB": {"Cr": [2.74, -2.74], "S1": [0.04, -0.04], "S2": [0.07, -0.07]}, "with_spin_orbit": {"sizes_of_spin_moments_μB": {"Cr": 2.74}}, "without_it_on_the_same_k_points": {"sizes_of_spin_moments_μB": {"Cr": 2.74}}, "list_of_orders": [{"order": "the ground state's order (spins opposed in none of the Cr–Cr pairs at 3.52 Å and half at 7.04 Å)", "energy_meV_per_magnetic_atom": -5.1}, {"order": "spins opposed in none of the Cr–Cr pairs at 3.52 Å and 1/4 at 7.04 Å", "energy_meV_per_magnetic_atom": -2.6}, {"order": "parallel spins", "energy_meV_per_magnetic_atom": 0}, {"order": "spins opposed in 1/3 of the Cr–Cr pairs at 3.52 Å and 5/12 at 7.04 Å", "energy_meV_per_magnetic_atom": 7.9}]}, "ground_state": {"method": "r²SCAN", "program": "our DFT code", "energy_above_hull_meV_per_atom": 176}, "repeats": [{"of": "relaxation and ground state", "report": ["VASP relaxed AuCrS₂ again in r²SCAN, from our DFT code's structure but with its own starting spins, with VASP's own PAW files and energies of the elements. Our DFT code's values are in brackets.", "It has space group R3m, with a = 3.524 Å (3.523 Å), c = 20.226 Å (20.224 Å), and no atom shifted by more than 0.002 Å within the cell.", "Formation energy: −0.590 eV per atom (−0.580).", "Volume: 18.12 Å³ per atom (18.11).", "Gap: 1.15 eV (1.13).", "Net moment: 0.00 μB per formula unit (0.00).", "Largest site moment: 2.74 μB (2.74).", "Magnetism: antiferromagnetic, with no net moment. Spins are parallel out to 6.10 Å, and opposed in half of the Cr–Cr pairs at 7.04 Å and in all at 7.87 Å. The spins form alternating (001) layers, 6.7 Å apart. The moments within atomic spheres, whose radii are about 0.4 of each atom's shortest bond and so grow with it, are Cr ±2.74, S1 ±0.04, S2 ±0.07 μB.", "This is the lowest state found from eight collinear starts. On the structure relaxed from parallel spins, rougher runs with fewer k-points give the states these energies in meV per Cr, by the share of Cr–Cr pairs that are opposed: this order (none at 3.52 Å and half at 7.04 Å), −5.1; none at 3.52 Å and 1/4 at 7.04 Å, −2.8; parallel, 0; 1/3 at 3.52 Å and 5/12 at 7.04 Å, +7.0. With the full k-points, and relaxed only where that promised a gain, this state lies 4.9 meV per Cr below parallel spins. Relaxing this order promised next to no gain, so its structure is the one to which the parallel start relaxed. The list leaves out further states, from +17.6 up."], "run_times": {"this_calculation": ["VASP, r²SCAN single point, 11 runs: from 32 s (4 atoms, 64 k-points, spin-polarised, light settings) to 12 min (16 atoms, 64 k-points, spin-polarised, light settings) on 4 vCPUs, summing to 36 min.", "VASP, r²SCAN single point, 2 runs (16 atoms, 64 k-points, spin-polarised, light settings): 8.3 to 8.8 min each on 16 vCPUs (AMD EPYC).", "The learned potential PET-OMat, finite-difference Hessian to precondition DFT's relaxation (4 atoms): 14 s on 4 vCPUs (AMD EPYC).", "VASP, r²SCAN relaxation (4 atoms, 196 k-points, spin-polarised, 3 steps): 3.8 min on 4 vCPUs (AMD EPYC).", "VASP, r²SCAN single point with band energies (8 atoms, 169 k-points, bands at 133 k-points, spin-polarised): 9.4 min on 16 vCPUs (AMD EPYC).", "Together these used 9.7 vCPU-hours."]}}], "notes_on_the_results": {"notes": ["By their coarse meshes of k-points, the list's energies can be several meV off.", "The crystal lies 176 meV per atom above another structure of this formula, a measured one (COD 1510099) in space group R-3m.", "Spins are parallel out to 6.10 Å, and opposed in half of the Cr–Cr pairs at 7.04 Å and in all at 7.87 Å. The spins form alternating (001) layers, 6.7 Å apart.", "This is the lowest state found from eight collinear starts. The list's distances and energies, per Cr, are from rougher runs with fewer k-points, on the structure relaxed from parallel spins. With the full k-points, and relaxed only where that promised a gain, this state lies 5.1 meV per Cr below parallel spins. Relaxing this order promised next to no gain, so its structure is the one to which the parallel start relaxed. The list leaves out further states, from +19.1 up.", "Without a U, the gap in r²SCAN of a compound with moments on an open d shell can be several times too narrow."]}}